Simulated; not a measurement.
{"formula": "Sc4P3S", "space_group": "Cmmm", "property": "optical response and colour of a metal", "method": {"name": "r²SCAN", "program": "dft", "known_error": "In our tests on 21 metals, its reflectance near 633 nm missed the measured one by 4 percentage points in the median, but by 19 to 28 in copper, TiN and AuAl₂, and in an earlier test by 38 in VN."}, "notes": ["The spectrum is that of independent particles, without local fields or spin–orbit coupling. The free electrons' damping isn't calculated, but taken as 0.1 eV. The transitions between bands are smeared by 0.1 eV, and their lifetimes, which would smooth peaks and dips, are left out.", "A reflectance is a flat surface's at normal incidence, and the colour is that of its mirror reflection in daylight. They and ε are means over polarisations. The film is free-standing and has that mean ε, and the sunlight is AM1.5G. The sphere is far smaller than the wavelength, and a value for a range is a mean over photon energy.", "The lowest plasmon is taken as the first energy at which ε₁ rises through zero with an ε₂ under 2, or under 5 if that zero is sharp. The strongest peak of energy loss can lie far higher. Over 8 eV ε₁ often grazes zero, so the plasmon can be many eV wide, and another zero could have counted. Its energy hasn't been tested against measurement."], "structure": {"cell": {"a": 7.488, "b": 10.579, "c": 3.741}, "sites": [["Sc", "4g", 0.2553, 0, 0], ["Sc", "4j", 0, 0.252, 0.5], ["P", "2c", 0.5, 0, 0.5], ["P", "4e", 0.25, 0.25, 0], ["S", "2d", 0, 0, 0.5]], "relaxed_in": "r²SCAN", "starting_structure": "a calculated one from the Alexandria database"}, "values": {"unscreened_plasma_energy_of_free_electrons_eV": 4.1, "polarisation_of_plasmon_and_onset": "none, as they are those of the mean ε", "lowest_plasmon_eV": 18.18, "interband_onset_eV": null, "reflectance_percent": {"450 nm": 38, "550 nm": 36, "633 nm": 33, "650 nm": 33}, "permittivity_at_633_nm": {"ε1": 8.2, "ε2": 7.9}, "interband_ε2": {"0.5 eV": 2.3, "0.75 eV": 0.7, "1 eV": 1.7, "1.25 eV": 3.9, "1.5 eV": 6.8, "2 eV": 7.8, "3 eV": 11, "5 eV": 8.8}, "colour_CIELAB": {"L*": 66, "a*": -2, "b*": -3, "C*": 4}, "sunlight_absorbed_by_an_opaque_piece_percent": 61, "daylight_through_a_10_nm_film_percent": 41, "width_of_hyperbolic_range_eV": 0.0, "absorption_of_a_small_sphere_in_water_um2_per_um3": {"400 to 700 nm": 12, "700 to 1350 nm": 11}, "mean_interband_ε2_from_800_to_2500_nm": 2.8}, "ground_state": {"method": "r²SCAN", "program": "dft", "energy_above_hull_meV_per_atom": 2, "magnetic_order": "none"}, "notes_on_the_results": {"notes": ["The mean ε₁ first rises through zero at 1.06 eV, but with an ε₂ of 3.5 that is too damped to count as a plasmon. With such a loss a zero counts only if its width is under a fifth of its energy, and this one's width is 0.21 eV, which depends on the assumed damping. The lowest zero that is sharp, or has little loss, is the plasmon at 18.18 eV. By axis, the lowest plasmons are: 1.03 eV along a, none under 8 eV (a zero at 1.12 eV is too damped) along b and 1.04 eV along c.", "Up to 8 eV, the mean ε₂ of the transitions between bands has local peaks of 11 at 2.9 eV and 6.4 at 7.4 eV. It is already over 1 at 0.3 eV, the lowest energy that is looked at, so no onset is given. But it falls under 1 higher up. Counting only energies below 5 eV, it stays there longest from 0.65 eV, and that stretch ends at 0.91 eV. A clear window, in which it stays under 1 just above the plasmon, is looked for only where the plasmon lies under 5 eV.", "Between 0.5 and 5 eV, a small sphere of it in water absorbs with its most prominent peak at 0.96 eV, where its cross-section for each volume is 32 μm² per μm³ and ε is −3.0 + 2.7i for the polarisation that absorbs most. By 5 eV that cross-section has risen further, to 45. The sphere's plasmon needs ε₁ near −3.5 and a small ε₂.", "From 5.36 eV to 5.81 eV, ε₁ is negative for one polarisation and positive for another, and that is the widest of several such stretches. But to count as hyperbolic it has to be larger in size than ε₂ in both, and no such range is 0.05 eV wide. Within that stretch it comes nearest at 5.68 eV, where ε is −0.35 + 7.5i along a, −0.28 + 7.4i along b and 0.16 + 7.7i along c."]}, "run_times": {"this_property": ["r²SCAN single point with independent-particle optics (8 atoms, 384 k-points, 64 empty bands): 25 min on 4 vCPUs (AMD EPYC)."]}}